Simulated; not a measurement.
{"step": "tmm* + O* → CH2C(CH)CH2* + OH*", "abbreviations": {"tmm": "trimethylenemethane, C4H6"}, "face": "Ru(10-15)", "about": "Part of a network of reactions for the thermal atomic layer deposition of Ru on itself. The slab was cut from the crystal at rev-vdW-DF2's lattice (a = 2.711, c = 4.276 Å), and is 7.2 Å thick, with its lowest 50% of atoms held. It has narrow (0001) terraces, between steps of both close-packed sorts. In rev-vdW-DF2's tests of this slab with Cl, CO and an adatom, a finer k-mesh than the energies' moved an energy of adsorption by up to 0.01 eV (0.6%), a wider cell (where the site was the same) by 0.01 eV (0.6%), and more held layers by 0.13 eV (7.0%), where the percentages are of those energies' mean size.", "method": "Plane-wave PAW DFT in our DFT code. rev-vdW-DF2 made the structures and vibrations, from starts that learned potentials proposed, and r²SCAN+rVV10, optB88-vdW and RPBE are single points on those structures. optB88-vdW is close kin to rev-vdW-DF2, so their agreement shows little, and RPBE has no dispersion, so it binds large fragments too weakly. A star marks what is adsorbed. Each fragment is alone in its cell on a clean face, where a film that grows is crowded and rough. Energies are electronic, with no zero-point energy unless they say so. The slab is Ru80, with its lowest 40 atoms held, in a cell of 1.35 nm² by 22.5 Å, with a dipole correction. Its k-mesh is 2×2 shifted for structures and 3×3 for energies, which are extrapolated from a Gaussian smearing of 0.2 eV. Each energy had a search for lower electronic states. rev-vdW-DF2's also tested for a magnet, and the other methods have spin only where it found one. Wavenumbers are with the slab held still, so by the reduced mass the stretch of a bond to one of its atoms is too low, by up to about half where that atom is much the lighter. Reactants and products are each at their lowest found, and apart, from runs that aren't among those timed here. Atoms count as bonded within 1.22 times the sum of their covalent radii plus 0.1 Å, and hollows of different stacking aren't told apart.", "search": "The learned potential PET-MAD began 18 scans and 40 guesses with the bonds half made, and refined the lowest, which it also tried at 24 other places. Another learned potential climbed from 32 copies of the lowest tops. DFT tried 2 of the lowest paths, and a lower one may exist. Moves between sites and conformers are taken to be faster than the step. One calculator jumped between all these structures, which is the likely cause of any warning on its trajectory's energy.", "known_errors": ["Against 15 barriers of small molecules on Ru, Rh, Ir and NiAl, derived from measurements (three are those of functionals that match molecular beams, one of them RPBE), the mean absolute error was 0.41 eV (46% of the mean size) in rev-vdW-DF2, 0.50 (55%) in r²SCAN+rVV10, 0.35 (39%) in optB88-vdW and 0.16 (18%) in RPBE. On average rev-vdW-DF2 put the 7 from the gas 0.56 eV (77%) too low, the 5 splittings on the surface 0.29 eV (31%) too low and the 3 recombinations 0.28 eV (22%) too high. In rev-vdW-DF2, 29 differences between them of over 0.2 eV (0.87 on average) were 58% off, and 86% had the right sign. So rev-vdW-DF2 missed our pass mark (0.2 eV and 25%, with differences under 50% off and 85% right in sign). RPBE met it. Trends between faces are barely tested. No measured case had a halogen, a precursor or a large ligand, or was on Mo or a silicide.", "A random 162 steps were searched again on PET-MAD alone, about three times as hard and from another seed. In rev-vdW-DF2 its top was over 0.1 eV lower (about 14% of a typical barrier) in 24, and that much higher in 11. Only 10 of the lower ones were converged saddles that lead to the products, and those were at most 0.5 eV lower.", "As a test of the program alone, VASP made r²SCAN+rVV10 single points on the same structures for 1099 steps of smaller fragments without spin. Its barriers differed from our DFT code's by a mean 0.004 eV (0.6% of their mean size), and by at most 0.03."], "outcome": "The top is a saddle that was converged on DFT's forces, with a negative curvature along its mode. DFT relaxations from its two sides gave the structures before and after it. Those could stop at 0.05 eV/Å, so either may be a shelf and no true minimum.", "top_above_the_reactants_eV": {"rev-vdW-DF2": 1.63, "r²SCAN+rVV10": 1.69, "optB88-vdW": 1.76, "RPBE": 1.96, "range": "0.33 eV, 19% of their mean size (0.13 eV without RPBE)"}, "reaction_energy_eV": {"rev-vdW-DF2": 0.08, "r²SCAN+rVV10": 0.01, "optB88-vdW": 0.25, "RPBE": 0.27, "range": "0.26 eV, 170% of their mean size (0.24 eV without RPBE)", "signs": "too near zero to tell"}, "rates": {"about": "By transition-state theory, at kT/h over the highest in free energy of the top and the two sides, with no tunnelling, diffusion or count of equivalent paths. Where two fragments meet, a constant is per site, and is to be multiplied by both coverages. The adsorbate's atoms vibrate harmonically on a rigid slab, with imaginary modes and those under 50 cm⁻¹ raised to that, which understates the entropy of what is loosely bound.", "°C": [200, 300, 400], "forward": {"rev-vdW-DF2_zero_point_change_to_the_top_eV": -0.21, "rev-vdW-DF2_prefactor_over_the_top_at_300_°C_per_s": "7.3e+12", "log10_rate_constant_per_s": {"rev-vdW-DF2": [-2.4, 0.3, 2.3], "r²SCAN+rVV10": [-3.0, -0.1, 1.9], "optB88-vdW": [-3.8, -0.8, 1.3], "RPBE": [-5.9, -2.5, -0.2], "range": [3.5, 2.8, 2.5], "range_without_RPBE": [1.4, 1.1, 1.0]}}, "backward": {"rev-vdW-DF2_zero_point_change_to_the_top_eV": -0.09, "rev-vdW-DF2_prefactor_over_the_top_at_300_°C_per_s": "5.2e+12", "log10_rate_constant_per_s": {"rev-vdW-DF2": [-2.9, -0.1, 1.8], "r²SCAN+rVV10": [-4.2, -1.2, 0.8], "optB88-vdW": [-2.5, 0.2, 2.1], "RPBE": [-4.3, -1.3, 0.8], "range": [1.8, 1.5, 1.3], "range_without_RPBE": [1.7, 1.4, 1.3]}}}, "in_rev-vdW-DF2": {"apart": {"tmm*": "C to 1 Ru (×3)", "O*": "O to 2 Ru", "CH2C(CH)CH2*": "C to 3 Ru; H to 1 Ru; C to 2 Ru; C to 1 Ru (×2)", "OH*": "O to 2 Ru"}, "along_the_path": {"before": {"eV_against_the_top_on_the_structures_mesh": -1.54, "parting_C5–H6_Å": 1.15, "forming_H6–O11_Å": 3.27, "bonded": "C to 1 Ru (×3); C to 2 Ru; H to 1 Ru; O to 2 Ru"}, "top": {"eV_against_the_top_on_the_structures_mesh": 0.0, "parting_C5–H6_Å": 1.48, "forming_H6–O11_Å": 1.3, "bonded": "C to 1 Ru (×3); C to 2 Ru; H to 1 Ru; O to 3 Ru"}, "after": {"eV_against_the_top_on_the_structures_mesh": -1.12, "parting_C5–H6_Å": 3.35, "forming_H6–O11_Å": 0.98, "bonded": "C to 1 Ru (×3); C to 2 Ru; O to 2 Ru"}}, "at_the_top": {"bonds_to_the_slab_Å": {"C1–Ru(s)": [2.15], "C4–Ru(s)": [2.47], "C5–Ru(s)": [2.17, 2.23], "H6–Ru(s)": [1.93], "C8–Ru(s)": [2.14], "O11–Ru(s)": [2.08, 2.14, 2.21]}, "own_bonds_Å": {"C1–C4": 1.44, "C4–C5": 1.47, "C4–C8": 1.46}, "bader_charge_e": -1.27, "bader_charges_e": {"C1": -0.18, "C4": -0.04, "C5": -0.44, "C8": -0.19, "O11": -0.93}, "work_function_eV": {"clean": 4.87, "with_it": 4.67}, "d_band_centre_of_the_bonded_atoms_when_clean_eV": -1.41, "largest_move_of_a_slab_atom_Å": 0.1, "wavenumbers_cm-1": "1612i 90 151 207 246 290 335 371 389 436 462 540 584 598 673 687 833 852 914 978 999 1070 1161 1254 1283 1375 1384 1412 2681 2910 2980 3010 3058", "structure_Å": "C1 0.00 0.00 1.82; H2 0.70 0.39 2.56; H3 -0.33 -1.03 2.00; C4 -0.97 0.92 1.28; C5 -2.18 0.35 0.65; H6 -3.46 0.85 1.20; H7 -2.36 -0.68 1.06; C8 -0.77 2.36 1.44; H9 -0.13 2.61 2.30; H10 -1.69 2.96 1.41; O11 -4.75 0.98 1.23; Ru(s) 0.96 0.26 -0.09; Ru(s) -1.39 0.05 -1.42; Ru(s) -3.67 1.17 -0.69; Ru(s) 0.59 2.95 -0.11; Ru(s) -5.95 2.26 0.00; Ru(s) -5.68 -0.41 0.00"}}, "run_times": ["a search for a fragment's poses with the learned potential PET-MAD (90 atoms): 838 s on 16 vCPUs (Intel Xeon).", "a search for a step's saddles with the learned potential PET-MAD (91 atoms): 1,472 s on 16 vCPUs (AMD EPYC).", "rev-vdW-DF2 search for a saddle and its ends in our DFT code, with the learned potential PET-MAD choosing the steps (91 atoms): 780 s on 16 vCPUs (AMD EPYC).", "rev-vdW-DF2 relaxation of a slab in our DFT code (80 atoms): 45 s on 16 vCPUs (AMD EPYC).", "rev-vdW-DF2 single point on a slab in our DFT code, with a search for lower electronic states, 3 runs (80 to 91 atoms): 29 to 549 s each on 16 vCPUs (AMD EPYC).", "r²SCAN+rVV10 single point on a slab in our DFT code, with a search for lower electronic states, 2 runs (80 to 91 atoms): 156 to 332 s each on 16 vCPUs (AMD EPYC, Intel Xeon).", "optB88-vdW single point on a slab in our DFT code, with a search for lower electronic states, 2 runs (80 to 91 atoms): 54 to 296 s each on 16 vCPUs (AMD EPYC, Intel Xeon).", "RPBE single point on a slab in our DFT code, with a search for lower electronic states, 2 runs (80 to 91 atoms): 37 to 99 s each on 16 vCPUs (AMD EPYC, Intel Xeon).", "searches for saddles and their ends with a learned potential, and not DFT (91 atoms): 19 s on one shared H100.", "rev-vdW-DF2 force constants of an adsorbate by finite differences in our DFT code, 2 runs (91 atoms): 888 to 906 s each on 16 vCPUs (AMD EPYC, Intel Xeon)."]}